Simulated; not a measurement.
{"formula": "EuAuSb", "space_group": "P6_3/mmc", "property": "relaxed structure and ground state", "method": {"name": "LDA", "program": "dft", "in_general": "The crystal is relaxed with density functional theory in a plane-wave PAW code, using LDA, the local density approximation, with spin. DFT starts from a learned potential's guess (PET-MAD or PET-OMat) where that lies near the starting structure, and from the starting structure too where the guess goes far. A few collinear magnetic orders are tried wherever a moment survives, and the relaxation keeps the starting symmetry unless such an order lowers it. All this is at 0 K, for perfectly ordered crystals, without zero-point energy, spin–orbit coupling, a Hubbard U or long-range dispersion forces.", "caveats": ["Its PAW files were made for PBE, and in tests two programs' LDA formation energies typically differed by 0.01 eV per atom, and by 0.02 in oxides."]}, "caution": "Some of these results are doubtful; see the notes after them.", "values": {"volume_Å3_per_atom": 24.41, "density_g_per_cm3": 10.68, "formation_energy_eV_per_atom": -0.906, "band_gap_eV": 0.0, "magnetic_order": "ferromagnetic", "net_spin_moment_μB_per_formula_unit": 6.99, "largest_atomic_spin_moment_μB": 6.8}, "structure": {"cell": {"a": 4.624, "c": 7.908}, "sites": [["Eu", "2a", 0, 0, 0], ["Au", "2c", "1/3", "2/3", 0.25], ["Sb", "2d", "1/3", "2/3", 0.75]], "relaxed_in": "LDA", "starting_structure": "a measured one from the Crystallography Open Database", "before_relaxation": {"space_group": "P6_3/mmc", "cell": {"a": 4.669, "c": 8.486}, "sites": [["Eu", "2a", 0, 0, 0], ["Au", "2c", "1/3", "2/3", 0.25], ["Sb", "2d", "1/3", "2/3", 0.75]]}}, "measured": ["Measured at an unlisted temperature: a = 4.669 Å and c = 8.486 Å (Zeitschrift für Naturforschung B 36, 1193, 1981; COD 7209387). The relaxed volume is 8.6% smaller."], "notes_on_the_results": {"notes": ["Relaxed EuAuSb: space group P6_3/mmc, 6 atoms in the primitive cell, 24.41 Å³ per atom, 10.68 g/cm³", "Neighbours: Eu has 6 Sb at 3.32 Å, 6 Au at 3.32 Å and 2 Eu at 3.95 Å. Au has 3 Sb at 2.67 Å and 6 Eu at 3.32 Å. Sb has 3 Au at 2.67 Å and 6 Eu at 3.32 Å.", "Formation energy: −0.906 eV per atom, from bcc Eu (space group Im-3m, antiferromagnetic in LDA), fcc Au (space group Fm-3m) and rhombohedral Sb (space group R-3m).", "Magnetism: ferromagnetic, with a net moment of 6.99 μB per formula unit (μ₀M = 1.112 T). The moments within atomic spheres, whose radii are about 0.4 of each atom's shortest bond and so grow with it, are Eu 6.80 μB.", "This is the lowest state found from 11 collinear starts. On the structure relaxed from parallel spins, rougher runs with fewer k-points give the states these energies in meV per Eu, by the share of Eu–Eu pairs that are opposed: parallel, 0; half at 3.95 Å and none at 4.62 Å, +10.9; none at 3.95 Å and 2/3 at 4.62 Å, +14.4; half at 3.95 Å and 2/3 at 4.62 Å, +17.5; all at 3.95 Å and none at 4.62 Å, +18.2. With the full k-points, and relaxed only where that promised a gain, the best other state of short period lies 13.5 meV per Eu higher. An order that turns over less often, as with two layers up and two down, or unevenly, as with one spin in four, lies closer to parallel spins, at +10.6 meV per Eu with the full k-points, but isn't counted as the best other state. The list leaves out further states, from +19.9 up.", "Band gap (LDA): none, as the valence and conduction bands overlap, by at least 0.68 eV. The density of states at the Fermi level, averaged over about 0.1 eV, is 0.30 per eV per atom. Its spin polarisation is 78%, in favour of the majority spin. But LDA puts europium's filled 4f states too high, which often closes a gap, and makes what is said of the two spins unreliable. The electrons here nearly fill whole bands, so the real crystal may well be a semiconductor."], "on_the_method": {"caveats": ["The density of states at the Fermi level, averaged over about 0.1 eV, is 0.30 per eV per atom. Its spin polarisation is 78%, in favour of the majority spin. But LDA puts europium's filled 4f states too high, which often closes a gap, and makes what is said of the two spins unreliable."]}}, "run_times": {"this_calculation": ["LDA single point, 17 runs (spin-polarised): from 6 s (6 atoms, 75 k-points) to 81 s (12 atoms, 432 k-points) on 4 vCPUs, summing to 8.1 min.", "LDA single point, 2 runs (12 atoms, spin-polarised): 15 s (256 k-points, light settings) and 15 s (432 k-points) on 16 vCPUs (AMD EPYC).", "LDA relaxation (6 atoms, 320 k-points, spin-polarised, 5 steps): 15 s on 4 vCPUs (AMD EPYC).", "LDA single point with band energies (6 atoms, 864 k-points, bands at 138 k-points, spin-polarised): 30 s on 4 vCPUs (AMD EPYC).", "Together these used 43 vCPU-minutes."]}}